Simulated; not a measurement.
{"series": "Capture at the levels of Y_Al–v_Al in α-Al₂O₃", "what_changes": "the charge", "about": "These values are gathered from the members' own records, and the series may have further members that aren't given here. A pair of members is compared in the methods that have both. The methods disagree on it if two put it in opposite orders, each by more than any stated margin, and it's otherwise too close to tell if one is within that margin. Signs are counted likewise. A percentage is null where the mean size is within the margin. Agreement between methods doesn't show that they're right.", "quantities": [{"quantity": "the level above the valence band, in eV", "methods_and_checks": ["DFT, in supercells of 120 to 224 sites, with the screened hybrid HSE06, r²SCAN with 1/ε∞ of exact exchange (DD-r²SCAN), the middle-range hybrid HISS and plain r²SCAN. Each has its own band edges and its own curves, along the line between the two charges' minima. A small v is a vacancy. HSE06's levels passed their lab check, missing 55 measured ones, mostly in Si, Ge and GaN, by 0.13 eV on average (10% of the gap), while HISS's and r²SCAN's failed it. HSE06's differences within a host missed by 0.14 eV, nearly their own mean size, its only three in oxides were about 0.4 eV too shallow, and no gate oxide or silicon nitride was checked."], "members": [{"member": "(+3/+2)", "note": "Its own record has further notes. It's outside the gap in r²SCAN. The search for starts, in HSE06 or r²SCAN, met a state well under its own lowest Y_Al–v_Al(+3), at this charge or another, in which the host had rearranged further or another defect had formed. That state wasn't taken as a start. The search for starts, in HSE06 or r²SCAN, met a state well under its own lowest Y_Al–v_Al(+2), at this charge or another, in which the host had rearranged further or another defect had formed. That state wasn't taken as a start.", "HSE06": 0.1, "DD-r²SCAN": 1.19, "HISS": 0.64, "r²SCAN": -0.54}, {"member": "(+2/+1)", "note": "Its own record has further notes. The search for starts, in HSE06 or r²SCAN, met a state well under its own lowest Y_Al–v_Al(+2), at this charge or another, in which the host had rearranged further or another defect had formed. That state wasn't taken as a start. The search for starts, in HSE06 or r²SCAN, met a state well under its own lowest Y_Al–v_Al(+1), at this charge or another, in which the host had rearranged further or another defect had formed. That state wasn't taken as a start.", "HSE06": 0.76, "DD-r²SCAN": 1.83, "HISS": 1.29, "r²SCAN": 0.01}, {"member": "(+1/0)", "note": "Its own record has further notes. The search for starts, in HSE06 or r²SCAN, met a state well under its own lowest Y_Al–v_Al(+1), at this charge or another, in which the host had rearranged further or another defect had formed. That state wasn't taken as a start. The search for starts, in HSE06 or r²SCAN, met a state well under its own lowest Y_Al–v_Al(0), at this charge or another, in which the host had rearranged further or another defect had formed. That state wasn't taken as a start.", "HSE06": 1.02, "DD-r²SCAN": 2.1, "HISS": 1.54, "r²SCAN": 0.39}, {"member": "(0/-1)", "note": "Its own record has further notes. The search for starts, in HSE06 or r²SCAN, met a state well under its own lowest Y_Al–v_Al(0), at this charge or another, in which the host had rearranged further or another defect had formed. That state wasn't taken as a start.", "HSE06": 1.36, "DD-r²SCAN": 2.44, "HISS": 1.89, "r²SCAN": 0.72}, {"member": "(-1/-2)", "note": "-2 is never the stable charge. Its own record has further notes.", "HSE06": 2.01, "DD-r²SCAN": 2.93, "HISS": 2.69, "r²SCAN": 0.83}, {"member": "(-2/-3)", "note": "-2 is never the stable charge. Its own record has further notes.", "HSE06": 1.94, "DD-r²SCAN": 2.99, "HISS": 2.44, "r²SCAN": 1.36}], "agreement": {"margin": 0.03, "all methods": {"on_each_member's_sign": {"agree": 4}, "on_each_pair's_order": {"agree": 14}}, "DD-r²SCAN against HSE06": {"on_each_member's_sign": {"agree": 6, "disagree": 0}, "on_each_pair's_order": {"agree": 14}, "mean_difference": 1.05, "mean_absolute_difference_as_percent_of_the_mean_size": 87.5, "mean_absolute_difference_in_changes_between_members_as_percent_of_their_mean_size": 7.1}, "HISS against HSE06": {"on_each_member's_sign": {"agree": 6, "disagree": 0}, "on_each_pair's_order": {"agree": 15, "disagree": 0}, "mean_difference": 0.55, "mean_absolute_difference_as_percent_of_the_mean_size": 45.9, "mean_absolute_difference_in_changes_between_members_as_percent_of_their_mean_size": 7.1}, "r²SCAN against HSE06": {"on_each_member's_sign": {"agree": 4}, "on_each_pair's_order": {"agree": 14}, "mean_difference": -0.737, "mean_absolute_difference_as_percent_of_the_mean_size": 61.5, "mean_absolute_difference_in_changes_between_members_as_percent_of_their_mean_size": 25.0}}}, {"quantity": "the mean of the two charges' relaxation energies, in eV", "methods_and_checks": ["DFT, in supercells of 120 to 224 sites, with the screened hybrid HSE06, r²SCAN with 1/ε∞ of exact exchange (DD-r²SCAN), the middle-range hybrid HISS and plain r²SCAN. Each has its own band edges and its own curves, along the line between the two charges' minima. A small v is a vacancy. These missed their lab check: 20 in HSE06, mostly in GaN, were too large by 0.17 eV on average (53% of their mean), as an offset and not a factor, though changes within a host were good to 28%."], "members": [{"member": "(+3/+2)", "note": "Its own record has further notes. HSE06's and HISS's rest on an extended curve. In HSE06 Y_Al–v_Al(+2) changes its electronic state on the way to the conduction band, probably as its remaining hole hops to the carrier's atom.", "HSE06": 1.38, "DD-r²SCAN": 1.78, "HISS": 1.8}, {"member": "(+2/+1)", "note": "Its own record has further notes."}, {"member": "(+1/0)", "note": "Its own record has further notes.", "HSE06": 1.19, "DD-r²SCAN": 1.65, "HISS": 1.62, "r²SCAN": 0.71}, {"member": "(0/-1)", "note": "Its own record has further notes. r²SCAN's rests on an extended curve.", "HSE06": 1.32, "DD-r²SCAN": 1.65, "HISS": 1.65, "r²SCAN": 0.89}, {"member": "(-1/-2)", "note": "-2 is never the stable charge. Its own record has further notes.", "HSE06": 3.49, "DD-r²SCAN": 4.01, "HISS": 4.13, "r²SCAN": 2.67}, {"member": "(-2/-3)", "note": "-2 is never the stable charge. Its own record has further notes.", "HSE06": 1.33, "DD-r²SCAN": 1.65, "HISS": 1.64, "r²SCAN": 0.89}], "agreement": {"margin": 0.03, "all methods": {"on_each_member's_sign": {"agree": 5, "disagree": 0}, "on_each_pair's_order": {"agree": 7, "disagree": 0}}, "DD-r²SCAN against HSE06": {"on_each_member's_sign": {"agree": 5, "disagree": 0}, "on_each_pair's_order": {"agree": 7, "disagree": 0}, "mean_difference": 0.406, "mean_absolute_difference_as_percent_of_the_mean_size": 23.3, "mean_absolute_difference_in_changes_between_members_as_percent_of_their_mean_size": 11.4}, "HISS against HSE06": {"on_each_member's_sign": {"agree": 5, "disagree": 0}, "on_each_pair's_order": {"agree": 7, "disagree": 0}, "mean_difference": 0.426, "mean_absolute_difference_as_percent_of_the_mean_size": 24.5, "mean_absolute_difference_in_changes_between_members_as_percent_of_their_mean_size": 16.3}, "r²SCAN against HSE06": {"on_each_member's_sign": {"agree": 4, "disagree": 0}, "on_each_pair's_order": {"agree": 5, "disagree": 0}, "mean_difference": -0.543, "mean_absolute_difference_as_percent_of_the_mean_size": 29.6, "mean_absolute_difference_in_changes_between_members_as_percent_of_their_mean_size": 17.5}}}, {"quantity": "the classical barrier to capturing a hole, in eV, where the level is in the gap and the curves give one under 2.5", "methods_and_checks": ["DFT, in supercells of 120 to 224 sites, with the screened hybrid HSE06, r²SCAN with 1/ε∞ of exact exchange (DD-r²SCAN), the middle-range hybrid HISS and plain r²SCAN. Each has its own band edges and its own curves, along the line between the two charges' minima. A small v is a vacancy. These missed their lab check: half of 16 in HSE06 were 0.12 to 2.3 eV where the measured activation energy is under 0.09, so a high one doesn't show that the real capture is slow."], "members": [{"member": "(+3/+2)", "note": "Its own record has further notes.", "DD-r²SCAN": 0.05}, {"member": "(+2/+1)", "note": "Its own record has further notes."}, {"member": "(+1/0)", "note": "Its own record has further notes. HSE06's, DD-r²SCAN's and HISS's rest on an extended curve.", "HSE06": 0.01, "DD-r²SCAN": 0.05, "HISS": 0.0, "r²SCAN": 0.03}, {"member": "(0/-1)", "note": "Its own record has further notes. HSE06's, DD-r²SCAN's, HISS's and r²SCAN's rest on an extended curve.", "HSE06": 0.0, "HISS": 0.02, "r²SCAN": 0.0}, {"member": "(-1/-2)", "note": "-2 is never the stable charge. Its own record has further notes.", "HSE06": 0.02, "DD-r²SCAN": 0.0, "HISS": 0.05, "r²SCAN": 0.0}, {"member": "(-2/-3)", "note": "-2 is never the stable charge. Its own record has further notes. HSE06's, DD-r²SCAN's, HISS's and r²SCAN's rest on an extended curve."}]}]}